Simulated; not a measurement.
{"formula": "Bi2Si3O9", "space_group": "P6_3/m", "property": "dielectric response", "method": {"name": "r²SCAN perturbation theory, at 0 K", "program": "dft", "known_error": "In our tests of r²SCAN on salts of Pb or Bi, without spin–orbit coupling, the static permittivity was typically 17% from the measured one and up to 68% (12 crystals), and no electronic permittivity under 10 was compared with a measurement."}, "notes": ["The indices and the reflectance, at normal incidence, hold well below the gap and above the vibrations, and the polarisability is by Clausius and Mossotti's relation. A single permittivity is a mean over directions, and the single index and the reflectance follow from the mean electronic permittivity. The principal indices are listed lowest first, and the birefringence is their spread.", "Tensors have x along a and y in the plane of a and b, and a Born tensor is that of the atom at its site's listed position, with a row for each direction of the field. An element's sites are numbered in the structure's order.", "The listed frequencies are harmonic, at Γ and transverse, with each degenerate set given once. Stability away from Γ wasn't calculated.", "The remaining notes are on the crystal's structure and ground state.", "With spin–orbit coupling a gap in r²SCAN is usually too narrow, so it needn't be nearer the real one than the gap without."], "values": {"static_permittivity": 9.82, "electronic_permittivity": 3.39, "ionic_permittivity": 6.43, "refractive_index": 1.84, "principal_refractive_indices": [1.804, 1.859, 1.859], "birefringence": 0.054, "reflectance_below_the_gap": 0.088, "electronic_polarisability_Å3_per_formula_unit": 20.4, "static_permittivity_tensor": [[11.1, 0, 0], [0, 11.1, 0], [0, 0, 7.32]], "electronic_permittivity_tensor": [[3.45, 0, 0], [0, 3.45, 0], [0, 0, 3.26]], "born_charges_e": [{"site": "Bi", "mean": 4.08, "tensor": [[4.4, 0.05, 0], [-0.05, 4.4, 0], [0, 0, 3.46]]}, {"site": "Si", "mean": 3.52, "tensor": [[3.99, -0.17, 0], [0.26, 2.85, 0], [0, 0, 3.71]]}, {"site": "O1", "mean": -1.98, "tensor": [[-2.45, -0.77, 0], [-0.93, -2.21, 0], [0, 0, -1.29]]}, {"site": "O2", "mean": -2.13, "tensor": [[-2.39, -0.07, 1.02], [-0.18, -1.63, -0.51], [0.61, -0.64, -2.36]]}], "infrared_active_frequencies_cm-1": [138, 152, 210, 286, 363, 397, 417, 542, 742, 914, 957, 1030], "permittivity_that_each_adds": [0.15, 3.38, 0.79, 0.16, 0.36, 0.03, 0.49, 0.05, 0.27, 0.25, 0.34, 0.17], "other_optical_frequencies_cm-1": [63, 71, 90, 93, 112, 115, 135, 137, 165, 175, 189, 202, 209, 237, 245, 278, 295, 314, 339, 344, 373, 375, 427, 468, 479, 482, 499, 540, 558, 564, 626, 631, 750, 924, 941, 951, 972, 973, 1013, 1024, 1027, 1078], "highest_polar_longitudinal_frequency_cm-1": 1101}, "structure": {"cell": {"a": 6.844, "c": 9.509}, "sites": [["Bi", "4f", "1/3", "2/3", 0.0253], ["Si", "6h", 0.2793, 0.0653, 0.25], ["O", "6h", 0.0565, 0.8102, 0.25], ["O", "12i", 0.0787, 0.6632, 0.6086]], "relaxed_in": "r²SCAN", "starting_structure": "a calculated one from the Materials Project"}, "ground_state": {"method": "r²SCAN", "program": "dft", "energy_above_hull_meV_per_atom": 3, "magnetic_order": "none"}, "notes_on_the_results": {"notes": ["Of the 6.43 that the ions add to the mean permittivity, 3.38 comes from the vibration at 152 cm⁻¹ (kinetic energy 44% O, 33% Bi and 23% Si) and 0.79 from that at 210 cm⁻¹ (65% O and 27% Bi). The lowest vibration that adds 0.1 or more is at 138 cm⁻¹ (90% O), and adds 0.15. The polar vibrations' mean frequency, weighted by what each adds and taken over inverse squares, is 189 cm⁻¹.", "The lowest optical vibration's kinetic energy is 91% Bi, and the highest one's 58% O and 42% Si.", "The structure's symmetry forbids piezoelectricity.", "The remaining notes are on the crystal's structure and ground state.", "Without spin–orbit coupling, a wide gap in r²SCAN of an oxide of Bi is typically within about 10% of the measured edge of absorption."]}, "run_times": {"this_property": ["r²SCAN DFPT Γ-point phonons, permittivity and Born charges with their ground state (28 atoms, 48 k-points): 4.4 min on 16 vCPUs (AMD EPYC)."]}}